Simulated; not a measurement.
{"formula": "Ni2VS3", "space_group": "P2_1/m", "property": "one free layer's structure and bands, and the energy to peel it off the crystal", "method": {"name": "r²SCAN+rVV10", "program": "dft", "known_error": "Layers with moments or a Hubbard U are all but untested against measurement, and in our tests of r²SCAN+rVV10 on others its exfoliation energies lay within the wide scatter of measurements for three crystals and 35% under the one measurement for a fourth, and of gapless layers only graphene has been compared, whose work function it put 0.3 eV too low."}, "notes": ["The layer's values leave out spin–orbit coupling.", "The free layer keeps the order of spins that it has within the crystal, and no other was tried.", "r²SCAN can give a metal moments that the real one lacks, so the layer's may be false, and so may the bands that it has with them.", "The shortest contact between the crystal's layers is S–S.", "The layer was relaxed with about 14 Å of vacuum between its images, keeping its symmetry, and wasn't tested for distortions or unstable vibrations. Its cell is converged to about 0.3% by its stress, with any steps made between relaxations in fixed cells.", "The space group and the ground state are the bulk crystal's, as are the sizes of the errors in the later notes, though their warnings about the method hold for the layer too.", "The remaining notes are on the crystal's structure and ground state.", "Without a U, r²SCAN+rVV10 can turn an insulating sulfide or selenide with moments into a metal, as r²SCAN did GaV₄S₈ in our tests, though most such metals had no gap in HSE06 either."], "caution": "The crystal's structure or ground state is in some doubt; see the notes after the results.", "values": {"exfoliation_energy_meV_per_Å2": 24.3, "exfoliation_energy_meV_per_atom": 69, "layer_band_gap_eV": 0.0, "layer_states_at_fermi_level_per_eV_per_atom": 0.52, "layer_work_function_eV": 5.45, "layer_magnetic_order": "ferrimagnetic", "layer_net_moment_μB_per_formula_unit": 0.46, "layer_thickness_between_outermost_nuclei_Å": 3.01, "layer_strain_when_freed_percent": {"least": -0.4, "greatest": 0.2}, "layer_spacing_in_the_crystal_Å": 5.67, "shortest_contact_between_layers_Å": 3.44}, "structure": {"free_layer": {"layer_group_in_its_standard_setting": "p2_1/m11", "cell": {"a": 3.372, "b": 10.075, "gamma": 90.0}, "columns": ["element", "x", "y", "height_Å", "moment_within_its_sphere_μB"], "atoms": [["Ni", 0.75, 0.9691, -0.846, 0.48], ["Ni", 0.75, 0.5897, -0.066, 0.49], ["Ni", 0.25, 0.4103, 0.066, 0.49], ["Ni", 0.25, 0.0309, 0.846, 0.48], ["V", 0.75, 0.212, -0.118, -0.73], ["V", 0.25, 0.788, 0.118, -0.73], ["S", 0.25, 0.0922, -1.506, 0.09], ["S", 0.75, 0.7581, -1.502, 0.07], ["S", 0.75, 0.3997, -1.321, 0.1], ["S", 0.25, 0.6003, 1.321, 0.1], ["S", 0.25, 0.2419, 1.502, 0.07], ["S", 0.75, 0.9078, 1.506, 0.09]], "relaxed_in": "r²SCAN+rVV10"}, "bulk_crystal": {"cell": {"a": 6.41, "b": 3.385, "c": 9.054, "beta": 100.91}, "sites": [["Ni", "2e", 0.0749, 0.25, 0.423], ["Ni", "2e", 0.6008, 0.25, 0.0854], ["V", "2e", 0.2206, 0.25, 0.7086], ["S", "2e", 0.5583, 0.25, 0.8308], ["S", "2e", 0.7273, 0.25, 0.4823], ["S", "2e", 0.949, 0.25, 0.1761]], "relaxed_in": "r²SCAN+rVV10", "starting_structure": "a calculated one from the Alexandria database"}}, "ground_state": {"method": "r²SCAN+rVV10", "program": "dft", "energy_above_hull_meV_per_atom": 113, "magnetic_order": "ferrimagnetic", "kind_of_order_is_decided_in_this_method": false}, "notes_on_the_results": {"notes": ["The remaining notes are on the crystal's structure and ground state.", "DFT often gives a metal weak moments that the real one lacks, so this one's may not be real."]}, "run_times": {"this_property": ["r²SCAN+rVV10 single point, 11 runs (12 atoms, spin-polarised): from 15 s (96 k-points, cell with vacuum) to 3.0 min (1,152 k-points) on 16 vCPUs, summing to 13 min.", "r²SCAN+rVV10 relaxation in a fixed cell, 4 runs (12 atoms, 96 k-points, spin-polarised, cell with vacuum): from 18 s (4 steps) to 24 s (5 steps) on 16 vCPUs (AMD EPYC), summing to 88 s.", "r²SCAN+rVV10 single point with band energies (12 atoms, 102 k-points, bands at 137 k-points, spin-polarised, cell with vacuum): 32 s on 16 vCPUs (AMD EPYC).", "Together these used 3.9 vCPU-hours."]}}